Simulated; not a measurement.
{"formula": "C6H6CeNO8S", "space_group": "P-1", "property": "refractive index and optical absorption", "method": {"name": "r²SCAN+rVV10 by independent particles, moved to HSE06's gap, without excitons, local fields, phonons or spin–orbit coupling", "program": "dft", "known_error": "We have no test on magnets, and in our tests on 54 other crystals with direct gaps over 1.2 eV, it missed the refractive index measured below the gap by 3% on average."}, "notes": ["Spin–orbit coupling, which is left out, splits a partly filled f shell, and may change the gap and this spectrum markedly.", "The onsets share the error of HSE06's gap. We have no test on such magnets, and in our tests on 44 magnetic insulators of 3d metals HSE06 missed the measured gap by 0.7 eV on average.", "Coordinates of k are in the reciprocal axes of the conventional cell.", "The remaining notes are on the crystal's structure and ground state.", "r²SCAN leaves the 4f electron of trivalent Ce at the Fermi level, which can make an insulator a metal. A partly filled 4f shell has several states in r²SCAN, and a calculation can end in one that is up to 0.1 eV per atom above the lowest.", "Beside the open 4f shell of trivalent Ce, Eu or Yb, the gap in r²SCAN+rVV10 usually opens at the 4f levels, and was 4 to 8 times too narrow in our tests on five oxides.", "r²SCAN+rVV10 can choose the wrong magnetic order, or give one to a crystal that really has none."], "caution": "Some of these results are doubtful; see the notes after them.", "structure": {"cell": {"a": 6.576, "b": 7.275, "c": 10.302, "alpha": 77.25, "beta": 86.26, "gamma": 92.04}, "sites": [["N", "2i", 0.1999, 0.1264, 0.3545], ["H", "2i", 0.1451, 0.4618, 0.777], ["H", "2i", 0.1842, 0.8448, 0.3499], ["H", "2i", 0.2233, 0.4057, 0.3633], ["H", "2i", 0.2943, 0.3252, 0.6092], ["H", "2i", 0.2693, 0.742, 0.5898], ["H", "2i", 0.3115, 0.6109, 0.8023], ["Ce", "2i", 0.3289, 0.2337, 0.0146], ["C", "2i", 0.2142, 0.9421, 0.4131], ["C", "2i", 0.2356, 0.2637, 0.4216], ["C", "2i", 0.2729, 0.2159, 0.5542], ["C", "2i", 0.2587, 0.8904, 0.5448], ["C", "2i", 0.2837, 0.0269, 0.6188], ["C", "2i", 0.3236, 0.9806, 0.7635], ["O", "2i", 0.039, 0.7367, 0.0066], ["O", "2i", 0.1049, 0.635, 0.2394], ["O", "2i", 0.1428, 0.1729, 0.233], ["O", "2i", 0.2869, 0.4792, 0.7974], ["O", "2i", 0.2639, 0.0956, 0.8294], ["O", "2i", 0.3316, 0.8743, 0.0921], ["O", "2i", 0.3371, 0.5596, 0.0664], ["O", "2i", 0.4195, 0.8342, 0.8071], ["S", "2i", 0.1958, 0.701, 0.1031]], "relaxed_in": "r²SCAN+rVV10", "starting_structure": "a measured one from the Crystallography Open Database"}, "values": {"refractive_index_at_long_wavelengths": 1.72, "electronic_permittivity": 2.96, "refractive_index_at_589_nm": 1.76, "refractive_index_at_589_nm_by_polarisation": {"at 20° from a": 1.58, "at 7° from b": 1.75, "at 17° from c": 1.92}, "birefringence_at_long_wavelengths": 0.294, "birefringence_at_589_nm": 0.342, "abbe_number": 19, "onset_of_direct_absorption_at_1_per_μm_eV": 2.83, "onset_above_band_gap_eV": 0.01, "onset_of_direct_absorption_at_10_per_μm_eV": 5.46, "direct_absorption_at_589_nm_per_μm": 0, "efficiency_of_an_ideal_solar_cell_0.5_μm_thick_by_direct_absorption_percent": 3.9}, "ground_state": {"method": "r²SCAN+rVV10", "program": "dft", "energy_above_hull_meV_per_atom": 206, "magnetic_order": "ferromagnetic", "kind_of_order_is_decided_in_this_method": false}, "notes_on_the_results": {"notes": ["Every transition is moved up by 2.22 eV, which makes the least direct gap 2.82 eV, as in HSE06. That is also its band gap.", "The transition across r²SCAN+rVV10's least direct gap, at the zone-boundary point k = (0.5, 0, 0), is forbidden or nearly so: its Kane energy 2|p|²/m is under 0.01 eV. The first transition at that point whose mean Kane energy is 1 eV or more lies 2.65 eV higher.", "Some polarisation reaches 1 per μm at 2.82 eV, but from 3.41 to 5.30 eV none does, and only at 5.57 eV do they all. The first polarisation lies at 18° from c and the last at 18° from b, 60° apart. In between, the strongest absorption falls back to 0.00 per μm, at 4.44 eV.", "Up to 10 eV, the mean ε₂, smoothed by 0.1 eV, has 6 peaks, of which the lowest in energy and the most prominent are 0.44 at 2.9 eV, 4.2 at 5.6 eV, 1.9 at 7.0 eV and 2.1 at 7.8 eV.", "Sunlight (AM1.5G) offers 2.9 mA/cm² above the band gap of 2.82 eV, of which a film 500 nm thick on a mirror, with no reflection at its front, absorbs 1.7. With only the radiative loss of a perfect absorber with that gap, a film's efficiency would be 3.9%. That is as uncertain as the absorption near the edge.", "The shift exceeds the gap that it corrects, so the strength of the absorption near the edge is uncertain. Where that absorption is strong, the index is uncertain too, even at long wavelengths. In a magnet one shift for all transitions is crude, and those within an ion's own shell, which colour many such crystals, are missing. Local fields, which are strong in a molecule or a molecular ion, would lower the index most along its bonds, and can halve the birefringence, though they hardly changed a carbonate's. r²SCAN+rVV10 misplaces the f levels of Ce, so the transitions from or to them are unreliable.", "A weaker band lies below the main absorption, and the onset at 1 per μm may be either's.", "The remaining notes are on the crystal's structure and ground state.", "The magnetic order is undecided, since the lowest states are too close to rank with confidence."]}, "run_times": {"this_property": ["HSE06 single point with band energies (46 atoms, 18 k-points, bands at 6 k-points, spin-polarised): 30 min on 16 vCPUs (AMD EPYC).", "r²SCAN+rVV10 single point with independent-particle optics (46 atoms, 96 k-points, 138 empty bands, k·p interpolation between the k-points, spin-polarised): 55 min on 16 vCPUs (AMD EPYC).", "r²SCAN+rVV10 single point with independent-particle optics (46 atoms, 96 k-points, 1 k-point for the optics, 80 empty bands, spin-polarised): 6.8 min on 32 vCPUs (AMD EPYC).", "Together these used 26 vCPU-hours."]}}